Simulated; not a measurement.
{"formula": "BaAg2SiTe2Se2", "space_group": "C2", "property": "Pockels effect", "method": {"name": "r²SCAN perturbation theory for χ⁽²⁾, the Raman tensors and the Born charges, and r²SCAN+rVV10 finite displacements for the vibrations at Γ, in a clamped cell at 0 K and at low optical frequency", "program": "The DFT code, with our own scripts for combining those by Veithen, Gonze and Ghosez's formula", "known_error": "The error of these figures isn't known, since our tests against measurement counted no such run."}, "notes": ["The values leave out spin–orbit coupling.", "The remaining notes are on the crystal's structure and ground state.", "r²SCAN+rVV10 puts Cu's and Ag's filled d levels too high, so such a compound's gap is typically 0.6 to 1.1 eV too narrow, and can close."], "structure": {"cell": {"a": 10.027, "b": 8.425, "c": 7.299, "beta": 132.49}, "sites": [["Ag", "2a", 0, 0, 0], ["Ag", "2a", 0, 0.3561, 0], ["Ba", "2b", 0, 0.6536, 0.5], ["Si", "2b", 0, 0.1374, 0.5], ["Te", "4c", 0.2028, 0.3061, 0.8869], ["Se", "4c", 0.1829, -0.0114, 0.4885]], "relaxed_in": "r²SCAN+rVV10", "starting_structure": "a calculated one from the Open Quantum Materials Database"}, "values": {"largest_r_pm_per_V": null, "largest_n3r_pm_per_V": null, "largest_n3r_over_the_permittivity_along_the_field_pm_per_V": null}, "ground_state": {"method": "r²SCAN+rVV10", "program": "dft", "energy_above_hull_meV_per_atom": 39, "magnetic_order": "none"}, "notes_on_the_results": {"notes": ["This run failed a check, so its figures are only in these notes, as calculated, and aren't given as values. In r²SCAN+rVV10 the least direct gap is only 0.49 eV, under our limit of 0.7 eV, below which a response of third order depends strongly on the gap, and may not be converged. The polar vibrations' springs are so weak, above all that of the one at 18 cm⁻¹, that an error of 0.06 eV/Å² in the force constants could change the result by more than a quarter. That vibration's kinetic energy is 79% Ag and 13% Te.", "The electrons' response keeps r²SCAN's own gap, which is about 0.5 eV on its k-mesh, though a mesh can miss the band edges. The cell is clamped, as above its acoustic resonances, so the part that a piezoelectric strain adds is left out.", "r in pm/V, with its electrons' and its ions' parts in brackets, and x along a, y along b and z normal to both: r₄₃ = −19.1 (−0.05, −19.1), r₄₁ = −7.24 (−0.85, −6.38), r₆₃ = −6.91 (−0.99, −5.92), r₁₂ = +2.07 (+1.32, +0.74), r₃₂ = −1.47 (−0.09, −1.38), r₆₁ = +0.76 (+1.52, −0.77), and the other independent entries are smaller.", "The largest coefficient for any polarisation of the light and direction of the field is 21.4 pm/V, for light polarised at θ = 47° from z and φ = 74° from x, and a field at θ = 18° from z and φ = 7° from x. The clamped permittivity along that field is 26.8.", "Of that coefficient, taken as positive, the electrons give +0.41 pm/V and the ions +21.0. The ions' largest part comes from the vibration at 18 cm⁻¹ (+18.8 pm/V, with its kinetic energy 79% on Ag and 13% on Te). An assumed error of 0.06 eV/Å² in the force constants could change the largest r by about 8.92 pm/V.", "The electrons' refractive index n at low frequency is 2.631 for light polarised along b; 2.729 at θ = 58° from z and φ = 0° from x; 2.900 at θ = 32° from z and φ = 180° from x (x lies along a, and z is normal to a and b). A field E changes the refractive index n by −n³rE/2.", "The product n³r reaches 431 pm/V, for about the same light and field as r.", "The ratio of n³r to the clamped permittivity along the field reaches 17.0 pm/V, for light polarised at θ = 44° from z and φ = 74° from x, and a field at θ = 28° from z and φ = 107° from x. There n is 2.724, the clamped permittivity is 20.7, and r is 17.4 pm/V, of which the electrons give −0.06 pm/V and the ions +17.4. The ions' largest part comes from the vibration at 18 cm⁻¹ (+14.6 pm/V, with its kinetic energy 79% on Ag and 13% on Te). An assumed error of 0.06 eV/Å² in the force constants could change the r in the largest n³r over the permittivity by about 6.99 pm/V."]}, "run_times": {"this_property": ["r²SCAN DFPT Raman tensors and χ⁽²⁾ with their ground state (8 atoms, 4×4×4 k-mesh, 294-point k-mesh for the density and further k-points of its own for the field's response): 23 min on 16 vCPUs (Intel Xeon).", "r²SCAN+rVV10 finite-difference Γ-point phonons with their ground state, 2 runs (8 atoms): 2.5 min (180 k-points) and 15 min (648 k-points) on 16 vCPUs.", "r²SCAN DFPT permittivity and Born charges with their ground state (8 atoms, 180 k-points, further k-points of its own for the field's response): 3.7 min on 16 vCPUs (Intel Xeon).", "Together these used 12 vCPU-hours."]}}